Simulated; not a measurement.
{"property": "core-level binding energies and their shifts (XPS)", "surface": "bare Rh(111)", "species": "SiMe2Cl2 (dichlorodimethylsilane), after a reaction on the surface. It is split into C2H6ClSi (bonded to the surface's Rh) and Cl (bonded to the surface's Rh). Within the adsorbate 1 Si–Cl bond opened.", "structure_from": "r²SCAN+rVV10 in our DFT code relaxed it, after a search with a learned potential. That search was for the whole adsorbate and met this product on the way, so other products may lie lower, and the barrier to it wasn't calculated. In that functional it lies at -2.33 eV from the clean slab and the free adsorbate.", "series": ["Core levels of the products of the adsorption of the methylchlorosilanes on bare Rh(111), changing the number of Cl", "Core levels of the products of the adsorption of SiMe2Cl2 on the close-packed faces of bare metals, changing the metal"], "slab": "The slab was cut from the bulk crystal, with 4 atomic layers. The lowest 2 are held at the bulk's places. Here its cell has 64 Rh, Si, 2 C, 6 H and 2 Cl in all, on 0.99 nm², which makes 1.01 of the added species per nm².", "definition": "A binding energy is the energy that takes one electron out of that atom's core shell, with the other electrons relaxed and the nuclei held, as in the main line of an X-ray photoelectron spectrum (XPS). It counts from the Fermi level. For a shift from a gas, the clean face's work function is added. A shift is this line less the other, so that a positive one is a higher binding energy. Its initial-state part is the change in the depth of the shell's Kohn–Sham level without a hole, and its final-state part is the rest, which is negative where the hole is better screened. Satellites, multiplets and vibrations are left out.", "method": "Plane-wave PAW DFT in VASP 6.6.1, in r²SCAN, RPBE and PBEsol, all on that one structure, with a cutoff of 450 eV, real-space projectors, Gaussian smearing of 0.15 eV, a Γ-centred 3×3 mesh, and the Coulomb kernel cut off across the vacuum. The PAW files are Rh, Si_GW, C, H and Cl_GW. Each energy is the difference of two self-consistent total energies, with and without the hole (ΔSCF). The hole is spherical and has no spin, and the rest of the core is frozen. The runs have no spin. The electron goes to the Fermi level. Our own classical correction, for a charge and its mirror image with the calculated dipole, takes out the repulsion of the hole's periodic images. Charges are Bader's, from critic2, and count the hole's own. They're only a rough guide to a shift, since a hole makes its atom's basin swell, and the border between two atoms of one element moves easily. So a species' gain of Bader electrons overstates what the hole draws from the slab, most of all where its atom is bonded to the surface. A bond here is a distance within about 0.4 Å of the sum of two covalent radii. For H that is 0.3 Å, so a line's fragment may be named without an H that bridges to the surface.", "scale": "The calculation gives only differences, so each functional is made to match one measured line of each element, which no shift depends on: Si 2p3/2 at 107.1 eV in SiH4 gas (our estimate from the 107.3 eV that Ozaki et al., 2016 give for Si 2p, which we take for the doublet's centre); Cl 2p3/2 at 207.39 eV in HCl gas (as given by Beach, 1985); C 1s at 290.84 eV in CH4 gas (as given by Wang and Chong, 2025); Rh 3d5/2 at 307.2 eV from the Fermi level in rhodium (as given by the X-Ray Data Booklet).", "known_errors": "Our lab check was on faces of metals, clean and with atoms or small molecules. r²SCAN missed 19 measured shifts of the substrate's own top atoms by 0.07 eV on average, or 20% of their mean size (RPBE by 0.06 eV and PBEsol by 0.06 eV), and by 0.1 at most, and had the right sign in 15 of the 15 of 0.2 eV or more. It missed 34 binding energies by 0.20 eV on average, or 0.05% (RPBE by 0.26 eV and PBEsol by 0.27 eV), and by 0.7 at most. In a change of those from one species or surface to another it missed by 0.29 eV, or 23% of the changes' mean size. That met our own marks. It had no case like this one, with such a species on this sort of substrate, so these values' errors may be larger. On the molecules by which we chose the PAW files, r²SCAN's shifts differed on average from those of all-electron PySCF, whose whole core relaxes, by 0.18 eV for Si (7%; 6 molecules; 0.11 eV in the final-state part alone), 0.09 eV for Cl (3%; 7 molecules; 0.03 eV in the final-state part alone) and 0.05 eV for C (1%; 10 molecules; 0.03 eV in the final-state part alone). No all-electron calculation has tested the frozen core of Rh. In tests on Al, Cu or Ru, a line moved by 0.02 eV on average and 0.07 at most with the holes twice as far apart, at the same coverage (6 holes, in PBEsol); by 0.01 eV on average and 0.02 at most with a finer k-mesh (6 holes, in PBEsol); by 0.04 eV on average and 0.14 at most with a cutoff of 600 eV and exact projectors (6 holes, in r²SCAN). At the top of a tall species the holes' distance moved one by 0.11 eV. No thicker slab of a metal was tested. No shift of a surface species from a free molecule was checked against measurements, and such a one also has the error of the face's vacuum level. The lines are for this coverage, and include the field of the species in the other cells. In three PBEsol tests outside metals, a quarter of the coverage moved a line by 0.14 to 0.37 eV, or 14 to 27% of the species' change to the vacuum level. A line also depends on its structure: bonds 0.02 Å shorter moved one molecule's Hf 4f by 0.22 eV.", "substrate": {"about": "Its own lines are of a hole in a supercell of 64 atoms of the bulk crystal, at the slab's calculated lattice. The scales' crystals have lattices of their own, so even a pure metal's line can differ a little from the one that sets its scale.", "binding_energy_eV": {"Rh 3d5/2": {"r²SCAN": 307.22, "RPBE": 307.22, "PBEsol": 307.22}}, "clean_face's_work_function_eV": {"r²SCAN": 5.14, "RPBE": 4.97, "PBEsol": 5.29}, "work_function_with_the_species_in_r²SCAN_eV": 4.65}, "lines": [{"line": "Si 2p3/2", "atom": "Si1", "which_is": "Si in C2H6ClSi, bonded to 2 C and Cl, and to Rh of the surface", "atoms_like_it_with_itself": 1, "bond_lengths_ang": {"C": [1.87, 1.88], "Cl": [2.22], "surface Rh": [2.28]}, "height_over_the_clean_face's_outermost_heavy_atom_ang": 2.3, "binding_energy_eV": {"r²SCAN": 99.95, "RPBE": 99.97, "PBEsol": 99.99}, "shifts": [{"from": "free SiMe2Cl2's Si bonded to 2 C and 2 Cl", "eV": {"r²SCAN": -2.97, "RPBE": -2.96, "PBEsol": -2.71}, "initial-state_part_in_r²SCAN_eV": -0.26, "final-state_part_in_r²SCAN_eV": -2.71}], "in_r²SCAN": {"bader_charge_without_and_with_the_hole_e": [2.34, 1.27], "species'_gain_of_bader_electrons_with_the_hole": 1.17, "correction_for_the_hole's_images_already_included_eV": -0.02}}, {"line": "Cl 2p3/2", "atom": "Cl2", "which_is": "Cl, bonded to 3 Rh of the surface", "atoms_like_it_with_itself": 1, "bond_lengths_ang": {"surface Rh": [2.4, 2.43, 2.46]}, "height_over_the_clean_face's_outermost_heavy_atom_ang": 1.9, "binding_energy_eV": {"r²SCAN": 198.65, "RPBE": 198.72, "PBEsol": 198.78}, "shifts": [{"from": "free SiMe2Cl2's Cl bonded to Si", "eV": {"r²SCAN": -2.04, "RPBE": -2.05, "PBEsol": -1.74}, "initial-state_part_in_r²SCAN_eV": 1.51, "final-state_part_in_r²SCAN_eV": -3.55}], "in_r²SCAN": {"bader_charge_without_and_with_the_hole_e": [-0.42, -0.02], "species'_gain_of_bader_electrons_with_the_hole": 0.65, "correction_for_the_hole's_images_already_included_eV": 0.0}}, {"line": "C 1s", "atom": "C3", "which_is": "C in C2H6ClSi, bonded to 3 H and Si", "atoms_like_it_with_itself": 2, "bond_lengths_ang": {"H": [1.09, 1.09, 1.09], "Si": [1.87]}, "height_over_the_clean_face's_outermost_heavy_atom_ang": 3.5, "binding_energy_eV": {"r²SCAN": 283.55, "RPBE": 283.6, "PBEsol": 283.55}, "shifts": [{"from": "free SiMe2Cl2's C bonded to 3 H and Si", "eV": {"r²SCAN": -1.84, "RPBE": -1.91, "PBEsol": -1.74}, "initial-state_part_in_r²SCAN_eV": 0.2, "final-state_part_in_r²SCAN_eV": -2.04}], "in_r²SCAN": {"bader_charge_without_and_with_the_hole_e": [-0.75, -1.41], "species'_gain_of_bader_electrons_with_the_hole": 0.69, "range_of_the_like_atoms'_initial-state_shifts_from_this_one_eV": [0.0, 0.11], "correction_for_the_hole's_images_already_included_eV": -0.12}}, {"line": "Cl 2p3/2", "atom": "Cl4", "which_is": "Cl in C2H6ClSi, bonded to Si, and to Rh of the surface", "atoms_like_it_with_itself": 1, "bond_lengths_ang": {"Si": [2.22], "surface Rh": [2.43]}, "height_over_the_clean_face's_outermost_heavy_atom_ang": 2.5, "binding_energy_eV": {"r²SCAN": 198.81, "RPBE": 198.82, "PBEsol": 198.79}, "shifts": [{"from": "free SiMe2Cl2's Cl bonded to Si", "eV": {"r²SCAN": -1.88, "RPBE": -1.95, "PBEsol": -1.73}, "initial-state_part_in_r²SCAN_eV": 1.05, "final-state_part_in_r²SCAN_eV": -2.93}], "in_r²SCAN": {"bader_charge_without_and_with_the_hole_e": [-0.65, -0.07], "species'_gain_of_bader_electrons_with_the_hole": 0.64, "correction_for_the_hole's_images_already_included_eV": -0.03}}, {"line": "Rh 3d5/2", "atom": "Rh5", "which_is": "surface Rh bonded to 9 Rh, and to Cl of the species", "atoms_like_it_with_itself": 4, "bond_lengths_ang": {"Rh": "2.62 to 2.77", "species Cl": [2.43]}, "height_over_the_clean_face's_outermost_heavy_atom_ang": 0.0, "binding_energy_eV": {"r²SCAN": 306.89, "RPBE": 306.88, "PBEsol": 306.89}, "shifts": [{"from": "the substrate's own line", "eV": {"r²SCAN": -0.33, "RPBE": -0.34, "PBEsol": -0.32}, "initial-state_part_in_r²SCAN_eV": -0.39, "final-state_part_in_r²SCAN_eV": 0.06}], "in_r²SCAN": {"bader_charge_without_and_with_the_hole_e": [0.06, -0.06], "range_of_the_like_atoms'_initial-state_shifts_from_this_one_eV": [-0.04, 0.1], "correction_for_the_hole's_images_already_included_eV": 0.0}}, {"line": "Rh 3d5/2", "atom": "Rh6", "which_is": "surface Rh bonded to 9 Rh, and to Si of the species", "atoms_like_it_with_itself": 1, "bond_lengths_ang": {"Rh": "2.67 to 2.72", "species Si": [2.28]}, "height_over_the_clean_face's_outermost_heavy_atom_ang": 0.1, "binding_energy_eV": {"r²SCAN": 307.11, "RPBE": 307.06, "PBEsol": 307.02}, "shifts": [{"from": "the substrate's own line", "eV": {"r²SCAN": -0.11, "RPBE": -0.15, "PBEsol": -0.2}, "initial-state_part_in_r²SCAN_eV": -0.43, "final-state_part_in_r²SCAN_eV": 0.32}], "in_r²SCAN": {"bader_charge_without_and_with_the_hole_e": [-0.52, -0.56], "correction_for_the_hole's_images_already_included_eV": 0.0}}], "agreement_of_the_functionals": {"shifts_whose_sign_they_agree_on": 6, "shifts_whose_sign_they_disagree_on": 0, "their_mean_span": "0.18 eV, or 12% of the shifts' mean size"}, "clean_face's_top_atoms'_binding_energies_in_r²SCAN_eV": ["Rh bonded to 9 Rh, 0.0 Å deep: 306.79", "Rh bonded to 12 Rh, 2.2 Å deep: 307.41"], "structure": {"about": "In Å, with z along the outward normal. The atoms with lines are numbered, and the rest of the species and the slab's nearest atoms follow.", "cell_ang": [[10.714, 0.0, 0.0], [-5.357, 9.279, 0.0], [0.0, 0.0, 22.0]], "atoms": ["Si1 0.00 0.00 0.00", "Cl2 -4.58 -0.55 -0.45", "C3 -1.44 -0.08 1.19", "Cl4 0.81 -2.06 0.20", "Rh5 -4.51 -2.15 -2.29", "Rh6 -0.47 0.23 -2.22", "H -1.08 -0.23 2.21", "H -2.00 0.86 1.15", "H -2.12 -0.88 0.93", "C 1.38 0.98 0.81", "H 1.15 2.05 0.76", "H 2.35 0.83 0.31", "H 1.48 0.69 1.85", "Rh -5.89 0.25 -2.29", "Rh 0.86 -2.12 -2.23", "Rh -3.14 0.24 -2.28", "Rh -4.50 -3.63 -4.45", "Rh -5.85 -4.43 -2.32", "Rh -3.16 -4.43 -2.32", "Rh 2.20 0.24 -2.33", "Rh 0.85 2.55 -2.32", "Rh -1.82 2.54 -2.32", "Rh -5.85 -1.33 -4.47", "Rh -1.82 -2.12 -2.32", "Rh -7.20 -2.13 -2.33", "Rh -3.16 -1.33 -4.47", "Rh -1.84 0.98 -4.44", "Rh -0.49 -1.33 -4.45", "Rh 0.85 0.98 -4.48", "Rh -7.19 2.56 -2.32"]}, "run_times": ["the ground state of a slab in VASP, in PBEsol and then RPBE and then r²SCAN (75 atoms): 2,126 s on 16 vCPUs (AMD EPYC).", "a core hole of a slab in VASP, in PBEsol and then RPBE and then r²SCAN, 6 runs (75 atoms): 1,696 to 3,120 s each on 16 vCPUs (AMD EPYC, Intel Xeon)."]}